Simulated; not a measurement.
{"what": "The least recoil energy that knocks H off a surface, as in sputtering and in the ion step of plasma atomic layer etching", "surface": "Si(110), with one H on each top Si atom, then modified (added HF: 3 in the cell, or 2.4 per nm²)", "kick": "It's given to the H atom, along the outward normal.", "series": "Other records change the material, its ending, the modifier, its coverage, the kicked atoms or the angle.", "method": "Born–Oppenheimer molecular dynamics in plane-wave PAW DFT, with r²SCAN in VASP, a cutoff of 400 eV and no dipole correction. It has a shifted 2×2 mesh, Gaussian smearing of 0.08 eV, whose free energy it follows, and the PAW files F, H and Si.", "search": "The kicked atoms are given one common velocity, and the rest start still, at 0 K. Velocity Verlet moves them on VASP's forces, with no thermostat and a time step that keeps each move under about 0.1 Å. As bonds stretch, the electrons are solved again from spin-polarised starts, and a lower state is taken. A trial near the threshold then goes back to about where that state became the lower. The energy that it still gains is added to the outward motion of the kicked atoms and their ligands. A trial ends once the leading atom has turned back, or has come clear, with whatever it carries, by 2.5 Å more than the covalent radii's sum and at least 4 Å, or by 0.8 Å less once it's over the whole slab and pulled by under 0.2 eV/Å. One that does neither in 1.6 ps or 700 steps, or that nears the slab's next image, counts as not leaving. One that is clear counts as leaving if it has energy to spare. That is its kinetic energy along the normal, less the binding that remains and the numerical drift of the total energy, of which a hot molecule, or one with atoms that weren't kicked, is charged only its rise's share. The binding comes from the slab and the fragment calculated apart, each neutral and as it stands. Kicks are tried until one that takes it off and one that doesn't lie within 6%. That assumes that a stronger kick never does less, which can fail where the atom runs into others or can take them with it. Where that seemed likely, a weaker kick was tried too.", "limits": "This is one site and one direction, and counts only the first flight. What leaves is taken to be neutral, and the electrons stay in their lowest state that was found. Their total spin is free to change, which a real flight may be too quick for, and would then cost more. There are no vibrations, which would spread the threshold, and no spin–orbit coupling, which would lower it for a heavy open-shell atom. It isn't the ion energy at which sputtering begins, since an ion passes on only part of its energy, and that has to be turned outwards.", "check_against_measurements": "Three thresholds in r²SCAN were checked against electron-beam damage. A threshold's largest part is the energy to free an atom, which was checked by 24 elements' cohesive energies, without zero-point or spin–orbit terms. In r²SCAN those are a mean of 0.36 eV (6%) off, and the differences between elements 0.51 eV (25%), of which 94% have the right sign. The three thresholds meet the marks that were set beforehand, but those differences miss theirs, of 20%, so a comparison between elemental solids is rough. Its bonds to other elements weren't checked.", "slab": "F₃H₂₇Si₆₀, over 125 Å². The slab was cut from the bulk crystal, with 5 atomic layers and an H-capped back. The lowest layer and its H are held. The modified layer is the lowest, in r²SCAN+rVV10 in our DFT code, of those that learned potentials proposed after 6,992 trial structures. A plasma leaves a layer that is less ordered, and often thicker. Its lattice is r²SCAN+rVV10's, from our DFT code. Its free atoms were relaxed in r²SCAN in VASP, to a largest force of 0.03 eV/Å.", "threshold_in_r²SCAN": {"eV": 3.79, "between_eV": [3.694, 3.897], "found": "where the spare energy vanishes, by interpolation", "the_H_leaves_just_above_it_as": "H", "ratio_to_the_frozen_removal_energy": 1.04}, "the_kicked_atoms": {"about": "In r²SCAN, before the kick. Bonds are judged by distance, up to 1.25 times the covalent radii's sum, but none is counted between a compound's cations, and only one for an H on a non-metal. Bader's charges scatter by about 0.1 e between like atoms, and divide a bond between the host's own atoms unreliably.", "kicked_mass_Da": 1.0, "depth_of_the_H_under_the_highest_atom_Å": 0.7, "bonds_to_the_rest_Å": {"H–Si": [1.49]}, "Bader_charges_e": {"the_kicked_H": -0.61, "mean_of_the_atoms_that_hold_it": {"Si": 1.32}}, "the_slab's_gap_on_these_k_points_eV": 2.17}, "frozen_removal_energy": {"about": "The energy to take the kicked atoms far away with every atom frozen, theirs and the slab's, as single points on the r²SCAN structure. The slab and the free atoms are each neutral, and each the lowest that a few starting spins led to. The other methods start from r²SCAN's electronic states, and only rVV10 has long-range dispersion. Nothing relaxes, so it's more than a desorption energy.", "eV": {"r²SCAN": 3.64, "r²SCAN+rVV10": 3.65, "PBEsol": 3.65, "RPBE": 3.5, "HSE06": 3.63}, "the_methods": "agree that it costs energy", "spread_eV": 0.16, "spread_%_of_r²SCAN's": 4.3, "moments_in_r²SCAN_μB": {"free H": 1, "the slab that is left": 1.0}}, "trials_in_r²SCAN": [{"kick_eV": 3.694, "outcome": "H comes clear, but would fall back", "after_fs": 31, "steps_calculated": 34, "highest_rise_Å": 2.3, "kinetic_energy_along_the_normal_eV": 0.0, "binding_that_remains_eV": 0.09, "spare_eV": -0.1, "gained_by_changes_of_spin_state_eV": 0.01, "drift_of_the_total_energy_%_of_the_kick": 0.1}, {"kick_eV": 3.897, "outcome": "H leaves", "after_fs": 20, "steps_calculated": 29, "highest_rise_Å": 2.42, "kinetic_energy_along_the_normal_eV": 0.19, "binding_that_remains_eV": 0.08, "spare_eV": 0.11, "gained_by_changes_of_spin_state_eV": 0.01, "drift_of_the_total_energy_%_of_the_kick": 0.2}, {"kick_eV": 5.397, "outcome": "H leaves", "after_fs": 10, "steps_calculated": 31, "highest_rise_Å": 2.39, "kinetic_energy_along_the_normal_eV": 1.76, "binding_that_remains_eV": 0.08, "spare_eV": 1.67, "gained_by_changes_of_spin_state_eV": 0.02, "drift_of_the_total_energy_%_of_the_kick": 0.1}], "the_slowest_flight_that_left": {"about": "In r²SCAN, after the kick of 3.897 eV. The rise, the kinetic energy and the pull are along the normal, for the centre of mass of the kicked atoms with any ligands that hung on them, less any that have broken away. Their moment is that within the PAW spheres, which hold only part of it.", "columns": ["fs", "rise_Å", "kinetic_energy_eV", "the_cell's_potential_energy_eV", "pull_back_eV_per_Å", "moment_μB"], "rows": [[2.07, 0.53, 2.84, 1.05, 2.9, 0.0], [4.71, 1.05, 1.38, 2.45, 2.52, 0.0], [8.57, 1.56, 0.61, 3.18, 0.92, 0.31], [13.94, 2.04, 0.3, 3.48, 0.4, 0.35]], "hardest_pull_eV_per_Å": 2.92, "at_a_rise_of_Å": 0.62, "as_H_comes_clear": {"angle_from_the_normal_deg": 33, "kinetic_energy_of_its_sideways_motion_eV": 0.08, "kinetic_energy_of_the_slab_eV": 0.04, "largest_move_of_an_atom_of_the_slab_Å": 0.08}}, "least_energy_of_a_particle_that_could_give_the_kick": {"about": "By the kinematics of one elastic head-on collision, from the r²SCAN threshold. They hold only for one direct hit from behind the atom, as by an electron that has crossed a thin foil, and aren't thresholds for a plasma's ions.", "an_ion_eV": {"He": 5.9, "Ne": 20.9, "Ar": 39.5, "Kr": 80.7, "Xe": 125.0}, "an_electron_keV": 1.74}, "tests_of_the_method": {"The frozen removal energy in r²SCAN on a Γ-centred 3×3 mesh": {"eV": 3.64, "difference_eV": 0.0, "difference_%": 0.0}}, "structure": {"about": "In Å, with atoms counted from 0.", "cell": [[11.531, 0.0, 0.0], [0.0, 10.872, 0.0], [0.0, 0.0, 26.1]], "symbols": ["Si", "Si", "Si", "Si", "Si", "Si", "Si", "Si", "Si", "Si", "Si", "Si", "H", "H", "H", "H", "H", "H", "H", "H", "H", "H", "H", "H", "Si", "Si", "Si", "Si", "Si", "Si", "Si", "Si", "Si", "Si", "Si", "Si", "Si", "Si", "Si", "Si", "Si", "Si", "Si", "Si", "Si", "Si", "Si", "Si", "Si", "Si", "Si", "Si", "Si", "Si", "Si", "Si", "Si", "Si", "Si", "Si", "Si", "Si", "Si", "Si", "Si", "Si", "Si", "H", "H", "H", "H", "H", "H", "H", "H", "H", "Si", "Si", "Si", "Si", "Si", "F", "H", "H", "H", "H", "F", "H", "H", "F"], "positions": [[9.609, 4.077, 3.214], [9.609, 9.513, 3.214], [1.922, 4.077, 3.214], [1.922, 9.513, 3.214], [5.766, 4.077, 3.214], [5.766, 9.513, 3.214], [7.687, 0.0, 3.214], [7.687, 5.436, 3.214], [0.0, 0.0, 3.214], [0.0, 5.436, 3.214], [3.844, 0.0, 3.214], [3.844, 5.436, 3.214], [9.609, 3.203, 2.0], [9.609, 8.639, 2.0], [1.922, 3.203, 2.0], [1.922, 8.639, 2.0], [5.766, 3.203, 2.0], [5.766, 8.639, 2.0], [7.687, 0.874, 2.0], [7.687, 6.31, 2.0], [0.0, 0.874, 2.0], [0.0, 6.31, 2.0], [3.844, 0.874, 2.0], [3.844, 6.31, 2.0], [0.001, 6.788, 5.129], [-0.002, 1.361, 5.128], [3.837, 6.794, 5.125], [3.847, 1.366, 5.121], [7.693, 6.793, 5.126], [7.689, 1.369, 5.108], [9.614, 2.725, 5.144], [9.612, 8.153, 5.134], [1.92, 2.719, 5.137], [1.919, 8.156, 5.124], [5.766, 2.721, 5.118], [5.765, 8.145, 5.129], [1.932, 9.541, 7.024], [1.919, 4.055, 7.08], [5.767, 9.505, 7.049], [5.758, 4.086, 7.028], [9.605, 9.52, 7.055], [9.614, 4.076, 7.087], [0.009, 5.432, 7.054], [-0.006, 0.007, 7.048], [3.831, 5.431, 7.041], [3.86, 0.005, 7.033], [7.69, 5.429, 7.043], [7.68, -0.004, 7.002], [3.861, 1.327, 8.972], [3.836, 6.8, 8.949], [7.657, 1.395, 8.872], [7.696, 6.79, 8.953], [-0.014, 1.322, 9.001], [0.027, 6.874, 8.904], [1.953, 8.199, 8.933], [1.918, 2.671, 9.0], [5.78, 8.142, 8.971], [5.738, 2.74, 8.945], [9.599, 8.173, 8.986], [9.601, 2.691, 9.014], [5.708, 4.111, 10.848], [5.687, 9.28, 11.024], [2.141, 3.822, 11.034], [1.965, 9.524, 10.865], [3.92, 10.831, 10.892], [3.801, 5.443, 10.862], [7.609, 5.45, 10.872], [10.25, 8.218, 11.957], [0.106, 6.061, 10.146], [2.649, 2.828, 12.018], [3.925, 11.69, 12.109], [7.621, 6.315, 12.09], [5.691, 3.229, 12.047], [3.805, 6.273, 12.098], [1.961, 8.617, 12.051], [5.156, 8.236, 11.954], [9.405, 3.975, 10.991], [9.739, 9.297, 11.055], [7.7, 9.943, 12.077], [0.01, 10.82, 10.905], [-2.334, 3.095, 13.143], [-3.835, 3.007, 13.656], [11.625, 11.711, 12.092], [7.632, 0.497, 10.062], [7.648, 11.397, 12.355], [0.875, 4.352, 11.582], [-1.686, 1.682, 13.474], [10.616, 4.794, 11.194], [7.696, 9.245, 13.394], [-1.613, 4.142, 14.097]], "held_atoms": [0, 1, 2, 3, 4, 5, 6, 7, 8, 9, 10, 11, 12, 13, 14, 15, 16, 17, 18, 19, 20, 21, 22, 23], "kicked_atoms": [88], "direction_of_the_kick": [0, 0, 1], "moves_of_over_0.2_Å_by_the_end_of_the_trial_at_3.897_eV": {"H 88": [0.0, 0.65, 2.42]}}, "run_times": ["r²SCAN relaxation in VASP (90 atoms): 793 s on 32 vCPUs (AMD EPYC).", "single point in VASP (r²SCAN), 7 runs (89 to 90 atoms): 93 to 491 s each on 32 vCPUs (AMD EPYC, Intel Xeon).", "single points of a free atom or molecule in VASP, in several spin states (r²SCAN) (1 atoms): 19 s on 16 vCPUs (Intel Xeon).", "a leg of a r²SCAN trajectory in VASP, 3 runs (90 atoms): 1,612 to 3,194 s each on 32 vCPUs (AMD EPYC).", "single points in VASP (r²SCAN, r²SCAN+rVV10, PBEsol, RPBE), 2 runs (89 to 90 atoms): 202 to 313 s each on 32 vCPUs (AMD EPYC).", "single points of a free atom or molecule in VASP, in several spin states (r²SCAN, r²SCAN+rVV10, PBEsol, RPBE) (1 atoms): 44 s on 16 vCPUs (Intel Xeon).", "r²SCAN single point in VASP, with Bader's charges by critic2 (90 atoms): 125 s on 32 vCPUs (AMD EPYC).", "single points in VASP (r²SCAN, HSE06), 2 runs (89 to 90 atoms): 1,044 to 1,788 s each on 32 vCPUs (AMD EPYC, Intel Xeon).", "single points of a free atom or molecule in VASP, in several spin states (r²SCAN, HSE06) (1 atoms): 64 s on 16 vCPUs (AMD EPYC)."]}